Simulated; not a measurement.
{"formula": "NbP2", "space_group": "C2/m", "property": "surface energy and work function", "of": {"face": "(2 0 -1)", "termination": "P, with P at 0.14 Å and Nb at 0.77 Å beneath it as cut"}, "method": {"name": "r²SCAN on a slab", "program": "dft", "known_error": "In our r²SCAN tests, work functions were 0.2 eV too low on average and up to 0.7 (37 faces of 16 crystals), and five elements' mean surface energies within 21% of measurement; compounds' are untested."}, "notes": ["The surface stress is rough: in our test on one face of a metal, it went from 0.8 to 1.9 N/m with the mesh and the thickness.", "The cut breaks 9.1 Nb–P (2.62 Å) and 4.6 P–P (2.20 Å) bonds per nm², for the two new faces together.", "The slab is bare and stoichiometric. A learned potential (PET-OMat) chose its cut and starting positions, from which r²SCAN relaxed it. A reconstruction may have been missed, and no other thickness was tried."], "structure": {"cell": {"a": 8.874, "b": 3.294, "c": 7.558, "beta": 119.06}, "sites": [["Nb", "4i", 0.1598, 0, 0.2008], ["P", "4i", 0.1332, 0, 0.5265], ["P", "4i", 0.4032, 0, 0.0988]], "relaxed_in": "r²SCAN", "starting_structure": "a calculated one from the Materials Project", "slab": {"atoms": 24, "thickness_A": 17.6, "surface_cell": {"a": 3.29, "b": 6.85, "gamma": 76.1}}}, "values": {"surface_energy_J_per_m2": 1.49, "work_function_eV": 5.08, "tensile_surface_stress_averaged_over_directions_N_per_m": 0.4, "outer_atoms_move_out_from_slab_middle_A": {"P": -0.06}}, "ground_state": {"method": "r²SCAN", "program": "dft", "energy_above_hull_meV_per_atom": 0, "magnetic_order": "none"}, "run_times": {"this_property": ["The learned potential PET-OMat, first guess at the structure, which DFT may not use (6 atoms): 8 s on 4 vCPUs (AMD EPYC).", "The learned potential PET-OMat, screening and relaxations of candidate slabs, 3 runs (at most 112 atoms): from 28 s (1 face) to 3.6 min (13 faces) on 16 vCPUs, summing to 4.5 min.", "r²SCAN relaxation in a fixed cell, 4 runs (cell with vacuum): from 16 s (12 atoms, 121 k-points, 6 steps) to 38 s (24 atoms, 55 k-points, 9 steps) on 16 vCPUs (AMD EPYC), summing to 1.9 min.", "r²SCAN single point, 8 runs: from 16 s (6 atoms, 2,261 k-points) to 32 s (24 atoms, 119 k-points, cell with vacuum) on 16 vCPUs (AMD EPYC), summing to 3.0 min.", "Together these used 2.5 vCPU-hours.", "These runs were for 4 cuts of its faces together."]}}